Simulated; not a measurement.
{"formula": "Al4GeO8", "space_group": "C2/m", "property": "point defect", "of": {"defect": "Si on Al's site", "site": ["Al", "4i", 0.4622, 0, 0.2856]}, "method": {"name": "HSE06 supercell at one k-point, with the atoms held where r²SCAN left them after a search in PBEsol, and corrected for its size", "program": "VASP 6.6.1, with our DFT code for the band gap and the permittivities, and pydefect 0.10.1 for the correction"}, "notes": ["Only the nearest neighbours are listed, so longer bonds may be left out.", "The remaining notes are on the crystal's structure and ground state.", "The gap in r²SCAN is typically 20 to 30% too narrow, by our tests."], "caution": "Some of these results are doubtful; see the notes after them.", "structure": {"cell": {"a": 11.731, "b": 2.911, "c": 9.144, "beta": 124.61}, "sites": [["Al", "4i", 0.2396, 0, 0.6357], ["Al", "4i", 0.4622, 0, 0.2856], ["Ge", "2a", 0, 0, 0], ["O", "4i", 0.1072, 0, 0.69], ["O", "4i", 0.1651, 0, 0.2205], ["O", "4i", 0.3557, 0, 0.5403], ["O", "4i", 0.4386, 0, 0.0773]], "relaxed_in": "r²SCAN", "starting_structure": "a calculated one, made by putting other elements into a structure from the Materials Project or the Crystallography Open Database and relaxing it with the learned potential PET-OMat"}, "values": {"host_band_gap_eV": 5.95, "stable_charges": null, "transition_levels": [{"charges": "+1/-1", "above_valence_band_eV": null, "below_conduction_band_eV": null}]}, "ground_state": {"method": "r²SCAN", "program": "our DFT code", "energy_above_hull_meV_per_atom": 16, "magnetic_order": "none"}, "notes_on_the_results": {"notes": ["Charges from +1 to −1 were calculated, in a supercell of 104 atoms whose images lie 10.8 Å apart. There, at one mean-value k-point, away from Γ, VASP relaxed 14 defect structures with PBEsol, and then, with r²SCAN, the best at each charge that the defect held. A relaxation stops, often at its first step in the second functional, once it is predicted to gain under 4 meV more in the first or 8 meV in the second, and that gain is counted. One that runs out of steps may have up to 50 meV left. The size correction (after Kumagai and Oba) uses a static permittivity of 7.5 to 9.0 by axis. Of two sites it is on the one that is lowest at a charge of +1, by 0.43 eV in PBEsol. Its other charges were started only there, and on another site its levels may differ.", "VASP then ran HSE06 on three of the defect's structures and on the perfect cell, with the atoms held. Those are the states that were stable in r²SCAN or might become so, and the hybrid hasn't tested any other charge. The valence-band top is the perfect cell's highest level, moved by r²SCAN's step from its k-point to the true top, and the gap of 5.9 eV is HSE06's by our DFT code.", "As the Fermi level rises through the gap, the defect's charge seems to go from +1 to −1. (+1/−1) isn't settled: at a charge of 0, the study in r²SCAN, with self-interaction taken out, traps its electron, and the hybrid binds it less than that study does, and by under 0.6 eV if at all, on a structure from that study. Whatever that state's energy, the charges +1 and −1 cross 5.61 eV above the valence-band top and 0.33 eV below the conduction-band bottom, so the donor level is at least that deep. The charge of −1 may not be stable at all, since the state at a charge of 0 may lie lower.", "Counting from the valence-band top, the study from r²SCAN's energies, in the same gap, has (+1/0) at 4.93 eV. That study's energy at a charge of 0 isn't plain r²SCAN's, whose self-interaction tends to spread a carrier. The trapped electron's energy is taken from its orbital, as calculated in the same structure without that carrier. Not all of that study's levels are settled.", "At a charge of +1, it has 4 O at 1.64 to 1.67 Å, where Al had 4 O at 1.74 to 1.80 Å. At a charge of −1, it has 4 O at 1.63 to 1.75 Å, where Al had 4 O at 1.74 to 1.80 Å, and one O atom has moved 1.0 Å off its site.", "With self-interaction taken out, the study in r²SCAN traps an electron 1.02 eV from the conduction-band bottom, at a charge of 0. Methods can differ by half an eV or more on such a carrier, even on one structure.", "These further numbers aren't settled. A state at a charge of 0 isn't counted, since a carrier is bound less than in r²SCAN with its self-interaction taken out. If it is counted, then by HSE06's own states, at +1, 0 and −1, the metastable (+1/0) lies 0.20 eV below the conduction-band bottom.", "No starting structure put a second electron into the first one's distortion, so a state with two may lie lower than any here, which would deepen its level or add one.", "HSE06 often makes so wide a gap too narrow, by a few tenths of an eV or, in the widest, by over 2 eV, so levels may lie further from one edge or both than is given, and one just inside the true gap may be missed."], "on_the_method": {"known_error": "Twenty donors' levels were 0.13 eV from measured ones on average, but the eight deeper than 0.1 eV were 0.3 off and the worst 1.2."}}, "run_times": {"this_property": ["Our DFT code, r²SCAN single point (13 atoms, 80 k-points): 5 s on 4 vCPUs (Intel Xeon).", "Our DFT code, HSE06 single point with band energies (13 atoms, 48 k-points, bands at 1 k-point): 23 s on 16 vCPUs (Intel Xeon).", "Our DFT code, r²SCAN single point with band energies (13 atoms, 144 k-points, bands at 4 k-points): 9 s on 4 vCPUs (Intel Xeon Platinum 8488C).", "Our DFT code, r²SCAN DFPT Γ-point phonons, permittivity and Born charges with their ground state (13 atoms, 80 k-points, further k-points of its own for the field's response): 13 s on 16 vCPUs (AMD EPYC).", "pydefect, finite-size charge corrections, 19 runs: 2 to 3 s each on 4 vCPUs, summing to 47 s.", "Its runs, timed or not, include those on the perfect crystal, and the semilocal search for the defect's structures."]}}